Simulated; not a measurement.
{"formula": "PrV2Al20", "space_group": "Fd-3m", "property": "surface energy and work function", "of": {"face": "(1 1 1)", "terminations": ["Pr, with 3 Al at 0.57 Å beneath it as cut", "3 Al, with 3 Al at 0.23 Å and 6 Al at 0.98 Å beneath it as cut"]}, "method": {"name": "r²SCAN on a slab", "program": "our DFT code", "known_error": "In our r²SCAN tests, work functions were 0.2 eV too low on average and up to 0.7 (37 faces of 16 crystals), and five elements' mean surface energies within 21% of measurement; compounds' are untested."}, "notes": ["The surface stress is rough: in our test on one face of a metal, it went from 0.8 to 1.9 N/m with the mesh and the thickness.", "The cut breaks 33.1 Al–Al (2.69 to 3.10 Å), 11.0 Pr–Al (3.13 to 3.22 Å) and 3.3 V–Al (2.56 Å) bonds per nm², for the two new faces together.", "The slab's two sides differ, so its energy and stress are their means, and any pair of numbers is in the order of the terminations.", "The slab is bare and stoichiometric. A learned potential (PET-OMat) chose its cut and starting positions, from which r²SCAN relaxed it, with its middle held. A reconstruction may have been missed, and no other thickness was tried.", "The remaining notes are on the crystal's structure and ground state.", "Pr is calculated as trivalent, with its 4f electrons held in the core, so their moment and levels are left out. Its PAW file is pslibrary's, regenerated with an added f projector that was set by agreement with VASP."], "values": {"mean_surface_energy_J_per_m2": 1.07, "work_function_eV": [3.73, 4.47], "mean_tensile_surface_stress_averaged_over_directions_N_per_m": 2.3, "outer_atoms_move_out_from_slab_middle_A": [{"Pr": -0.1}, {"Al": 0.01}]}, "structure": {"origin_choice": 2, "cell": {"a": 14.465}, "sites": [["Pr", "8a", 0.125, 0.125, 0.125], ["V", "16d", 0.5, 0.5, 0.5], ["Al", "16c", 0, 0, 0], ["Al", "48f", 0.4872, 0.125, 0.125], ["Al", "96g", 0.0584, 0.0584, 0.3269]], "relaxed_in": "r²SCAN", "starting_structure": "a calculated one from the Materials Project", "slab": {"atoms": 92, "thickness_A": 16.7, "surface_cell": {"a": 10.23, "b": 10.23, "gamma": 120.0}}}, "ground_state": {"method": "r²SCAN", "program": "our DFT code", "energy_above_hull_meV_per_atom": 0, "magnetic_order_without_4f_moments": "none"}, "notes_on_the_results": {"notes": ["Another cut of this face gives 1.07 J/m², as the mean of its two sides."]}, "run_times": {"this_property": ["The learned potential PET-OMat, first guess at the structure, which DFT may not use (46 atoms): 11 s on 4 vCPUs (AMD EPYC).", "The learned potential PET-OMat, screening and relaxations of candidate slabs, 4 runs: from 74 s (at most 112 atoms, 1 face) to 5.0 min (at most 200 atoms, 4 faces) on 16 vCPUs (AMD EPYC), summing to 9.8 min.", "Our DFT code, r²SCAN relaxation in a fixed cell, 5 runs (92 atoms, cell with vacuum): from 56 s (16 k-points, 6 steps) to 1.8 min (16 k-points, 5 steps) on 16 vCPUs (AMD EPYC), summing to 7.0 min.", "Our DFT code, r²SCAN single point, 8 runs: from 51 s (92 atoms, 36 k-points, cell with vacuum) to 1.9 min (92 atoms, 24 k-points, cell with vacuum) on 16 vCPUs (AMD EPYC), summing to 11 min.", "Together these used 7.3 vCPU-hours.", "These runs were for 5 cuts of its faces together."]}}